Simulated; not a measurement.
{"formula": "Mn2NbGa", "space_group": "P4/mmm", "property": "magnetic ground state among collinear orders", "method": {"name": "r²SCAN", "program": "dft", "known_error": "On metals of V to Ni other than oxides and halides in our tests, it told rightly whether a magnet has a net moment or is an antiferromagnet in 82 of 96, made strong magnets' net moments 14% too large on average, and gave moments to 13 of 22 that have no magnetic order. Its competing phases and elements may have used any of our builds. Put on one zero, their energies agreed within 0.13 meV per atom in nine of ten, but about one magnetic run in fifty ended in another state."}, "notes": ["The moments are spins alone, and a site's is that within a sphere whose radius is about 0.4 of its atom's shortest bond.", "Plain r²SCAN's moments in the antiferromagnetic metals that we tested were about right where the measured ones are large, but 1 to 2 μB too high where those are about 2 μB or less. Plain r²SCAN also gives moments, small or large, to many metals that have no magnetic order.", "r²SCAN's large moments on Mn made several metals' volumes over 5% too large in our tests."], "caution": "Some of these results are doubtful; see the notes after them.", "values": {"magnetic_order": "antiferromagnetic", "kind_of_order_is_decided_in_this_method": true, "net_moment_μB_per_formula_unit": 0.0, "site_moments_μB": {"Mn": [3.3, -3.3], "Nb": [1.02, -1.02]}, "list_of_orders": [{"order": "the ground state's order (spins opposed in all of the Mn–Mn pairs at 2.75 Å, none at 2.86 Å and none at 3.29 Å)", "energy_meV_per_magnetic_atom": -89}, {"order": "parallel spins on Mn with Nb opposed", "energy_meV_per_magnetic_atom": 0}, {"order": "spins opposed in all of the Mn–Mn pairs at 2.75 Å, all at 2.86 Å and none at 3.29 Å", "energy_meV_per_magnetic_atom": 101}, {"order": "spins opposed in all of the Mn–Mn pairs at 2.75 Å, all at 2.86 Å and half at 3.29 Å", "energy_meV_per_magnetic_atom": 157}]}, "structure": {"cell": {"a": 3.289, "c": 5.616}, "sites": [["Mn", "2g", 0, 0, 0.255], ["Nb", "1c", 0.5, 0.5, 0], ["Ga", "1d", 0.5, 0.5, 0.5]], "relaxed_in": "r²SCAN", "starting_structure": "a calculated one from the Alexandria database"}, "ground_state": {"method": "r²SCAN", "program": "dft", "energy_above_hull_meV_per_atom": 84}, "notes_on_the_results": {"notes": ["By their coarse meshes of k-points, the list's energies can be several meV off.", "Another structure of this formula, one from the Materials Project in space group Fm-3m, lies 33 meV per atom below the crystal.", "Spins are opposed in all of the Mn–Mn pairs at 2.75 Å and in none at 2.86 Å. The spins form (001) layers 2.9 Å apart, two up and two down.", "This is the lowest state found from 21 collinear starts. The list's distances and energies, per Mn, are from rougher runs with fewer k-points, on one structure close to the final one. With the two compared states relaxed and with the full k-points, this state lies 57 meV per Mn below the state whose large Mn spins are parallel. The list leaves out further states, from +213 up."]}}